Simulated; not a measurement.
{"formula": "FrMnInF6", "space_group": "Imma", "property": "electric field gradients and quadrupole couplings", "method": {"name": "r²SCAN+U (U = 1.7 eV on Mn)", "program": "dft", "known_error": "In our tests on 74 crystals, none a known magnet or with a U, 83 quadrupole couplings lay typically 10% from the measured ones, but small ones can be far off, and in four salts with nearly degenerate d orbitals Fe's Mössbauer splittings were mostly 1.6 to 3 times too large."}, "notes": ["The gradients are for atoms at rest. Vzz is the tensor's principal value of largest size. A coupling is the size of eQVzz/h, for the isotope's tabulated quadrupole moment Q (Stone, IAEA, INDC(NDS)-0833, 2021). A site's number counts its element's sites in the structure's order.", "Spin–orbit coupling is left out, which can move the gradients at and beside In. In our tests it moved some heavy elements' by next to nothing, and Bi's in Bi₂Se₃ by over half.", "We haven't compared a gradient at Fr with measurement, so the known error doesn't cover it.", "The gradients are those of the magnetic state, whose order, uneven filling of the orbitals or slight distortion can give a site a gradient or an asymmetry that the structure's symmetry forbids. Where it makes a site's atoms differ, the largest is given. An NQR line leaves out the hyperfine field of that order, which would split it.", "The remaining notes are on the crystal's structure and ground state.", "Nearly all the compounds of Fr from which the hull is built are copies of like elements' compounds, so a missing competing phase is likelier than usual.", "In our tests on five chlorides and bromides, the gap in r²SCAN with a U was up to 1.5 eV too narrow. We have tested no fluoride, whose gap may be several eV too narrow.", "r²SCAN+U can choose the wrong magnetic order, or give one to a crystal that really has none."], "structure": {"cell": {"a": 7.654, "b": 7.866, "c": 11.031}, "sites": [["Fr", "4e", 0, 0.25, 0.6048], ["Mn", "4c", 0.25, 0.25, 0.25], ["In", "4a", 0, 0, 0], ["F", "4e", 0, 0.25, 0.3186], ["F", "4e", 0, 0.25, 0.9303], ["F", "16j", 0.1963, 0.0539, 0.1216]], "relaxed_in": "r²SCAN+U (U = 1.7 eV on Mn)", "starting_structure": "a guess, made by putting other elements into another crystal's structure, with its cell estimated from like compounds, by learned potentials and a fit to DFT's volumes"}, "values": {"sites": {"Fr": {"Vzz_1e21_V_per_m2": -1.17, "asymmetry": 0.66}, "Mn": {"Vzz_1e21_V_per_m2": -3.66, "asymmetry": 0.28, "isotope": "55Mn", "quadrupole_coupling_size_MHz": 29.2, "highest_NQR_line_MHz": 8.63}, "In": {"Vzz_1e21_V_per_m2": 6.92, "asymmetry": 0.47, "Vzz_axis": "towards a neighbouring F", "isotope": "115In", "quadrupole_coupling_size_MHz": 129, "highest_NQR_line_MHz": 21.1}, "F1": {"Vzz_1e21_V_per_m2": 5.16, "asymmetry": 0.53}, "F2": {"Vzz_1e21_V_per_m2": 8.87, "asymmetry": 0.39}, "F3": {"Vzz_1e21_V_per_m2": 8.22, "asymmetry": 0.34}}}, "ground_state": {"method": "r²SCAN+U", "program": "dft", "energy_above_hull_meV_per_atom": 0, "magnetic_order": "antiferromagnetic"}, "notes_on_the_results": {"notes": ["By Löwdin's projections, In's p orbital along the axis of Vzz holds 0.33 electrons, and the two across it 0.33 each on average. These counts move charge from anions to cations, so they compare only between sites with like neighbours, and to about 0.03 electron. In our tests an imbalance of under 0.2 electron followed the gradient poorly."]}, "run_times": {"this_property": ["r²SCAN+U single point with electric field gradients (18 atoms, 5×5×5 k-mesh, spin-polarised): 28 s on 16 vCPUs (Intel Xeon).", "r²SCAN+U single point (18 atoms, 5×5×5 k-mesh, spin-polarised): 70 s on 16 vCPUs (Intel Xeon).", "Together these used 26 vCPU-minutes."]}}